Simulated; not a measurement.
{"step": "Co(acac)2* + H* → Co(acac)* + Hacac*", "abbreviations": {"Hacac": "acetylacetone (enol), C5H8O2", "acac": "acetylacetonate, C5H7O2"}, "face": "CoSi₂(111)", "about": "Part of a network of reactions for the thermal atomic layer deposition of CoSi2 on itself. The slab was cut from the crystal at rev-vdW-DF2's lattice (a = 5.349 Å), and is 10.7 Å thick, with its lowest 50% of atoms held and Si outermost. In rev-vdW-DF2 it had the lowest surface energy of 18 endings of 9 low-index faces that aren't polar, each in its smallest cell, at chemical potentials midway between those of the film's equilibria with its two neighbouring solids. In rev-vdW-DF2's tests of this slab with Cl, CO and an adatom, a finer k-mesh than the energies' moved an energy of adsorption by up to 0.02 eV (1.6%), a wider cell (where the site was the same) by 0.01 eV (1.2%), and more held layers by 0.09 eV (7.5%), where the percentages are of those energies' mean size.", "method": "Plane-wave PAW DFT in our DFT code. rev-vdW-DF2 made the structures and vibrations, from starts that learned potentials proposed, and r²SCAN+rVV10, optB88-vdW and RPBE are single points on those structures. optB88-vdW is close kin to rev-vdW-DF2, so their agreement shows little, and RPBE has no dispersion, so it binds large fragments too weakly. A star marks what is adsorbed. Each fragment is alone in its cell on a clean face, where a film that grows is crowded and rough. Energies are electronic, with no zero-point energy unless they say so. The slab is Co48Si96, with its lowest 72 atoms held, in a cell of 1.49 nm² by 30 Å, with a dipole correction. Its k-mesh is 2×2 shifted for structures and 3×3 shifted for energies, which are extrapolated from a Gaussian smearing of 0.2 eV. Each energy had a search for lower electronic states. rev-vdW-DF2's also tested for a magnet, and the other methods have spin only where it found one. Wavenumbers are with the slab held still, so by the reduced mass the stretch of a bond to one of its atoms is too low, by up to about half where that atom is much the lighter. Reactants and products are each at their lowest found, and apart, from runs that aren't among those timed here. For a metal complex that any cycle doses, a whole silane, H2, O2, O3 and N2O, that is only among the forms in which it lands from the gas. Atoms count as bonded within 1.22 times the sum of their covalent radii plus 0.1 Å, and hollows of different stacking aren't told apart.", "search": "The learned potential PET-MAD began 64 scans, and refined the lowest. Another learned potential climbed from 32 copies of the lowest tops. DFT tried 3 of the lowest paths, and a lower one may exist. Moves between sites and conformers are taken to be faster than the step. One calculator jumped between all these structures, which is the likely cause of any warning on its trajectory's energy.", "known_errors": ["Against 15 barriers of small molecules on Ru, Rh, Ir and NiAl, derived from measurements (three are those of functionals that match molecular beams, one of them RPBE), the mean absolute error was 0.41 eV (46% of the mean size) in rev-vdW-DF2, 0.50 (55%) in r²SCAN+rVV10, 0.35 (39%) in optB88-vdW and 0.16 (18%) in RPBE. On average rev-vdW-DF2 put the 7 from the gas 0.56 eV (77%) too low, the 5 splittings on the surface 0.29 eV (31%) too low and the 3 recombinations 0.28 eV (22%) too high. In rev-vdW-DF2, 29 differences between them of over 0.2 eV (0.87 on average) were 58% off, and 86% had the right sign. So rev-vdW-DF2 missed our pass mark (0.2 eV and 25%, with differences under 50% off and 85% right in sign). RPBE met it. Trends between faces are barely tested. No measured case had a halogen, a precursor or a large ligand, or was on Mo or a silicide.", "In all 26 whole reactions that were checked against tabulated enthalpies (of metal halides, carbonyls and RuO₄), all four methods put the way from the gaseous precursor to the film too far uphill, by a mean 1.6 to 1.9 eV a molecule (47% to 57% of the mean size). Their spread doesn't show this error, and how it's shared among the steps is unknown.", "A random 162 steps were searched again on PET-MAD alone, about three times as hard and from another seed. In rev-vdW-DF2 its top was over 0.1 eV lower (about 14% of a typical barrier) in 24, and that much higher in 11. Only 10 of the lower ones were converged saddles that lead to the products, and those were at most 0.5 eV lower.", "As a test of the program alone, VASP made r²SCAN+rVV10 single points on the same structures for 1099 steps of smaller fragments without spin. Its barriers differed from our DFT code's by a mean 0.004 eV (0.6% of their mean size), and by at most 0.03."], "outcome": "On the lowest proposed path DFT couldn't converge this step's saddle, so the barrier is only an estimate, which may be too high or too low. The top is no stationary point: DFT relaxed it with its reacting coordinates held where PET-MAD's path was highest, and with springs on any other bond within the adsorbate that was about to part. Its distances from the slab were held too, as a first relaxation slid away from that point or was otherwise unsound. ", "reaction_energy_eV": {"rev-vdW-DF2": -0.48, "r²SCAN+rVV10": -0.01, "optB88-vdW": -0.25, "RPBE": -0.75, "range": "0.74 eV, 199% of their mean size (0.47 eV without RPBE)", "signs": "too near zero to tell"}, "in_rev-vdW-DF2": {"apart": {"Co(acac)2*": "Co to 1 Si; C to 1 Si (×2); O to 1 Co and 1 Si", "H*": "H to 1 Co and 1 Si", "Co(acac)*": "Co to 3 Co and 4 Si; C to 1 Si; O to 1 Si", "Hacac*": "C to 1 Co and 1 Si; O to 1 Si; C to 1 Si"}, "at_the_top": {"bonds_to_the_slab_Å": {"Co1–Si(s)": [2.35], "Co1–Co(s)": [2.74], "O7–Si(s)": [1.89], "O15–Si(s)": [1.84], "H30–Co(s)": [1.46]}, "own_bonds_Å": {"C2–C6": 1.48, "Co1–O7": 2.15, "C6–O7": 1.32, "C6–C8": 1.4, "C8–C10": 1.4, "C10–C11": 1.48, "C10–O15": 1.32, "C16–C20": 1.5, "Co1–O21": 1.89, "C20–O21": 1.29, "C20–C22": 1.41, "C22–C24": 1.41, "C24–C25": 1.5, "Co1–O29": 1.9, "C24–O29": 1.29, "Co1–H30": 1.66}, "bader_charge_e": -0.96, "bader_charges_e": {"Co1": 0.87, "C2": 0.01, "C6": 0.64, "O7": -1.28, "C8": -0.02, "C10": 0.66, "C11": 0.01, "O15": -1.3, "C16": 0.01, "C20": 0.74, "O21": -1.11, "C22": -0.06, "C24": 0.75, "C25": 0.01, "O29": -1.11}, "work_function_eV": {"clean": 5.15, "with_it": 3.95}, "d_band_centre_of_the_bonded_atoms_when_clean_eV": -1.25, "moment_of_the_cell_μB": 2.2, "largest_move_of_a_slab_atom_Å": 0.1, "wavenumbers_cm-1": "18i 39 47 57 67 69 84 91 92 100 106 118 133 144 147 160 179 181 189 204 209 239 257 285 304 372 394 403 448 460 488 524 582 589 625 626 635 666 771 816 880 907 924 926 944 982 992 995 996 999 1007 1011 1014 1164 1168 1257 1262 1297 1334 1334 1336 1338 1347 1357 1398 1403 1409 1412 1418 1419 1426 1445 1493 1503 1522 2152 2811 2815 2928 2930 2979 2981 2995 2995 3038 3040 3047 3048 3094 3106"}}, "notes": ["Whatever has over nine atoms other than H is in a wider cell than the rest. Each energy is taken against its own cell's clean slab."], "run_times": ["a search for a fragment's poses with the learned potential PET-MAD (173 atoms): 4,195 s on 16 vCPUs (AMD EPYC).", "a search for a step's saddles with the learned potential PET-MAD (174 atoms): 13,109 s on 16 vCPUs (AMD EPYC).", "rev-vdW-DF2 search for a saddle and its ends in our DFT code, with the learned potential PET-MAD choosing the steps (174 atoms): 25,646 s on 16 vCPUs (Intel Xeon).", "rev-vdW-DF2 relaxation of a slab in our DFT code (144 atoms): 66 s on 16 vCPUs (AMD EPYC).", "rev-vdW-DF2 single point on a slab in our DFT code, with a search for lower electronic states, 2 runs (144 atoms): 41 to 635 s each on 16 vCPUs (AMD EPYC).", "r²SCAN+rVV10 single point on a slab in our DFT code, with a search for lower electronic states (144 atoms): 256 s on 16 vCPUs (AMD EPYC).", "optB88-vdW single point on a slab in our DFT code, with a search for lower electronic states (144 atoms): 76 s on 16 vCPUs (AMD EPYC).", "RPBE single point on a slab in our DFT code, with a search for lower electronic states (144 atoms): 65 s on 16 vCPUs (AMD EPYC).", "searches for saddles and their ends with a learned potential, and not DFT (174 atoms): 54 s on one shared H100.", "rev-vdW-DF2 relaxation of a held top in our DFT code, with the learned potential PET-MAD choosing the steps (174 atoms): 462 s on 16 vCPUs (AMD EPYC).", "rev-vdW-DF2 single point on a slab in our DFT code, with a search for lower electronic states (174 atoms): 525 s on 32 vCPUs (Intel Xeon).", "r²SCAN+rVV10 single point on a slab in our DFT code, with a search for lower electronic states (174 atoms): 951 s on 32 vCPUs (Intel Xeon).", "optB88-vdW single point on a slab in our DFT code, with a search for lower electronic states (174 atoms): 439 s on 32 vCPUs (Intel Xeon).", "RPBE single point on a slab in our DFT code, with a search for lower electronic states (174 atoms): 324 s on 32 vCPUs (Intel Xeon).", "rev-vdW-DF2 force constants of an adsorbate by finite differences in our DFT code, 5 runs (174 atoms): 2,406 to 6,248 s each on 16 vCPUs (Intel Xeon)."]}